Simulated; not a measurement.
{"formula": "RbZnSbCl6", "space_group": "P312", "property": "relaxed structure and formation energy", "method": {"name": "r²SCAN+rVV10", "program": "dft"}, "notes": ["A learned potential took the relaxation's first steps, and DFT finished it. No distortion of lower symmetry was looked for, except any that an order of spins or orbitals brings, so the crystal may be unstable against one.", "The values with spin–orbit coupling rest on a further run, with no atom moved. All the others leave it out.", "The hull is built from a list of measured and predicted phases of these elements, in the same method. Most of those were relaxed by a learned potential and then loosely by DFT, which in a few left the potential's cell as it was.", "The formation energy is relative to bcc Rb, hcp Zn, rhombohedral Sb and Cl₂ molecules.", "Our list of phases has no other structure of this formula, so none was compared.", "The gap of a halide in r²SCAN+rVV10 is typically 25 to 35% too narrow, by our tests.", "With spin–orbit coupling a gap in r²SCAN+rVV10 is usually too narrow, so it needn't be nearer the real one than the gap without."], "structure": {"cell": {"a": 6.649, "c": 7.121}, "sites": [["Rb", "1a", 0, 0, 0], ["Zn", "1d", "1/3", "2/3", 0.5], ["Sb", "1f", "2/3", "1/3", 0.5], ["Cl", "6l", 0.0225, 0.3801, 0.2956]], "relaxed_in": "r²SCAN+rVV10", "before_relaxation": {"source": "a calculated one from the Alexandria database", "space_group": "P312", "cell": {"a": 6.78, "c": 7.33}, "sites": [["Rb", "1a", 0, 0, 0], ["Zn", "1d", "1/3", "2/3", 0.5], ["Sb", "1f", "2/3", "1/3", 0.5], ["Cl", "6l", 0.0202, 0.3841, 0.2994]]}}, "values": {"formation_energy_eV_per_atom": -1.445, "energy_above_hull_meV_per_atom": 58, "cohesive_energy_eV_per_atom": 2.91, "band_gap_eV": 3.67, "gap_is_direct": false, "least_direct_gap_eV": 3.74, "density_g_per_cm3": 2.96, "volume_Å3_per_atom": 30.29, "magnetic_order": "none", "formation_energy_with_spin_orbit_eV_per_atom": -1.44, "band_gap_with_spin_orbit_eV": 3.44, "least_direct_gap_with_spin_orbit_eV": 3.44, "dimensions_of_bonding": 3, "is_polar": false, "nearest_neighbours_Å": {"Zn–Cl": 2.47, "Sb–Cl": 2.66, "Rb–Cl": 3.23}, "neighbours": {"Rb": "6 Cl at 3.23 Å [RbCl₆ octahedron, angles 82 to 101°]", "Zn": "6 Cl at 2.47 Å [ZnCl₆ octahedron, angles 87 to 96°]", "Sb": "6 Cl at 2.66 Å [SbCl₆ octahedron, angles 79 to 96°]", "Cl": "1 Zn at 2.47 Å, 1 Sb at 2.66 Å (Zn–Cl–Sb 97°) and 1 Rb at 3.23 Å"}, "shortest_distances_of_other_pairs_Å": {"Zn–Sb": 3.84}, "lowest_mixture_of_other_formulas": [{"formula": "RbSb2Cl7", "space_group": "P-1", "share_of_atoms": 0.556, "formation_energy_eV_per_atom": -1.367, "structure_is_by_analogy": true}, {"formula": "ZnCl2", "space_group": "P4_2/nmc", "share_of_atoms": 0.25, "formation_energy_eV_per_atom": -1.424, "structure_is_from": "the Materials Project"}, {"formula": "Rb2ZnCl4", "space_group": "Pnma", "share_of_atoms": 0.194, "formation_energy_eV_per_atom": -1.991, "structure_is_from": "the Materials Project"}], "energy_above_that_mixture_meV_per_atom": 58}, "notes_on_the_results": {"notes": ["Through its 6 Cl, Zn shares edges with 3 Sb. Through its 6 Cl, Sb shares edges with 3 Zn. That count leaves out Rb.", "No moments survive from a start with parallel spins.", "The band gap is indirect, from a point near k = (0.57, −0.29, 0.28) to A. The least direct gap lies at A. Here k is in the reciprocal axes of the conventional cell."], "on_the_method": {"known_error": "On compounds with a large volume per atom in our tests, it missed measured formation enthalpies by 0.06 eV per atom and volumes by 1.7% on average. Its competing phases and elements may have used any of our builds. Put on one zero, their energies agreed within 0.13 meV per atom in nine of ten, but about one magnetic run in fifty ended in another state."}}, "run_times": {"relaxation_and_ground_state": ["The learned potential PET-MAD, first guess at the structure, which DFT may not use (9 atoms): 8 s on 4 vCPUs (AMD EPYC).", "r²SCAN+rVV10 single point, 3 runs (9 atoms): from 8 s (150 k-points) to 27 s (4×4×4 k-mesh, spin-polarised) on 4 vCPUs, summing to 45 s.", "r²SCAN+rVV10 relaxation (9 atoms, 4×4×4 k-mesh, 6 steps): 32 s on 4 vCPUs (Intel Xeon).", "r²SCAN+rVV10 single point with band energies (9 atoms, 4×4×4 k-mesh, bands at 55 k-points): 7 s on 16 vCPUs (Intel Xeon).", "r²SCAN+rVV10 single point with band energies (9 atoms, 4×4×4 k-mesh, bands at 15 k-points): 14 s on 4 vCPUs (Intel Xeon).", "r²SCAN+rVV10+SOC single point with band energies, 2 runs (9 atoms, 3×3×3 k-mesh): 12 s (bands at 12 k-points) and 23 s (with a search for the band edges over many further k-points) on 16 vCPUs (Intel Xeon).", "Together these used 18 vCPU-minutes."]}}